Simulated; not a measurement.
{"formula": "CsIn2NpBr6", "space_group": "R3", "property": "orbital make-up of the electronic states", "method": {"name": "r²SCAN+U (U = 1 eV on Np), with Löwdin's projections of the states", "program": "dft", "known_error": "We haven't tested it with a U on an f shell, and without a U another choice of orbitals often changes a share by 10 to 60% of itself, and typically moves a centre by 0.1 eV, or by 0.3 for an early metal's d and 0.7 for a metal's p."}, "notes": ["The DFT code projects the states on free atoms' orbitals, made orthogonal by Löwdin's method, and our own script averages over energy, so counts and shares are approximate.", "A shell's centre is the mean energy of the middle 80% of its filled states, over all its element's atoms, and its marks are the means around their 10% and 90% points. Its count includes its share of the bonds, so a formally empty shell has one too.", "Energies are from the valence-band top, and states are counted down to −12 eV, or −17 for Cs 5p, In 5s, In 5p, Np 6d and Br 4p. A shell may have gaps between its marks, so its centre is a mean and needn't be a level. Weight in a distant band can pull a mark far out, and the centre too.", "The U lowers the filled states of the shell that it acts on and raises the empty ones, so these figures depend on its size.", "In reality the 5f states of Np are much changed by spin–orbit coupling and by correlation, which are left out, so their figures are only a rough guide.", "The shares of the highest filled and the lowest empty state are means over any states that are degenerate with them. Those within 0.3 eV can differ, since a flatter band nearby can outweigh that state.", "The rest of the states lies in shells that aren't named, such as most elements' outer s, or in no orbital, as between the atoms. Most metals' empty p shells aren't projected on, so their neighbours' counts and shares take in part of that weight.", "The empty d shell of Cs isn't projected on, so the other atoms' shares take in part of that weight.", "The d shell of Np is wide enough to take in part of the neighbours' states, so its weight in the filled states can be too high.", "These states are calculated without spin–orbit coupling, which would split Br 4p, Cs 5p and In 5p.", "The remaining notes are on the crystal's structure and ground state.", "The ground state's moments on neptunium are the spins alone, without the orbital moments that spin–orbit coupling brings. The real moments on neptunium, and their order, may be quite different, or they may vanish.", "r²SCAN+U can choose the wrong magnetic order, or give one to a crystal that really has none."], "caution": "The crystal's structure or ground state is in some doubt; see the notes after the results.", "structure": {"cell": {"a": 8.317, "c": 21.296}, "sites": [["Cs", "3a", 0, 0, 0], ["In", "3a", 0, 0, 0.207], ["In", "3a", 0, 0, 0.7219], ["Np", "3a", 0, 0, 0.5216], ["Br", "9b", 0.0585, 0.357, 0.1159], ["Br", "9b", 0.0939, 0.7153, 0.2797]], "relaxed_in": "r²SCAN+U (U = 1 eV on Np)", "starting_structure": "a calculated one from the Alexandria database"}, "values": {"filled_shells": {"Cs 5p": {"electrons_per_atom": 6.0, "centre_eV": -8.08, "lower_mark_eV": -8.1, "upper_mark_eV": -8.0}, "In 5s": {"electrons_per_atom": 1.9, "centre_eV": -2.61, "lower_mark_eV": -4.7, "upper_mark_eV": -0.5}, "In 5p": {"electrons_per_atom": 0.8, "centre_eV": null, "lower_mark_eV": null, "upper_mark_eV": -1.7}, "Np 6d": {"electrons_per_atom": 1.7, "centre_eV": null, "lower_mark_eV": null, "upper_mark_eV": -2.0}, "Np 5f": {"electrons_per_atom": 4.2, "centre_eV": -0.47, "lower_mark_eV": -1.9, "upper_mark_eV": -0.2}, "Br 4p": {"electrons_per_atom": 5.4, "centre_eV": -2.52, "lower_mark_eV": -3.6, "upper_mark_eV": -1.6}}, "shares_within_0.3_eV_of_the_valence_band_top_percent": {"Np 5f": 68, "Br 4p": 21, "In 5s": 9, "In 5p": 1, "Np 6d": 1, "the rest": 1}, "shares_within_0.3_eV_of_the_conduction_band_bottom_percent": {"Np 5f": 94, "Br 4p": 2, "In 5p": 1, "Np 6d": 1, "the rest": 1}, "shares_of_the_highest_filled_state_percent": {"Br 4p": 37, "In 5s": 31, "Np 5f": 26, "Np 6d": 3, "In 5p": 1, "the rest": 1}, "shares_of_the_lowest_empty_state_percent": {"Np 5f": 95, "In 5p": 2, "Br 4p": 1, "the rest": 1}, "other_spins_edge_below_the_valence_band_top_eV": 0.21, "other_spins_edge_above_the_conduction_band_bottom_eV": 0.58, "top_and_bottom_have_opposite_spins": false}, "ground_state": {"method": "r²SCAN+U", "program": "dft", "energy_above_hull_meV_per_atom": 50, "magnetic_order": "ferromagnetic", "kind_of_order_is_decided_in_this_method": false}, "notes_on_the_results": {"notes": ["Part of In 5p lies far down, among the s bands, which pull its lower mark down to −14.6 eV, and can pull its centre too, which comes out at −4.25 eV, so neither is given as a value.", "Part of Np 6d lies far down, among the s bands, which pull its lower mark down to −14.7 eV, and can pull its centre too, which comes out at −4.49 eV, so neither is given as a value.", "The highest energy at which Cs 5p holds most of the states is −8.04 eV, and the next band begins 3.15 eV above that.", "The remaining notes are on the crystal's structure and ground state.", "The magnetic order is undecided, since the lowest states are too close to rank with confidence. The spins lie 8.3 Å or more apart and hardly couple, so they would be paramagnetic at all but the lowest temperatures.", "The gap depends on the order: in r²SCAN+U and on the same k-points, another state, with opposed spins and no net moment, has a gap that is 0.08 eV wider.", "The electrons with a U may settle in several states, and this is the lowest that a search found in this cell."]}, "run_times": {"this_property": ["r²SCAN+U single point with density of states (10 atoms, 4×4×4 k-mesh, 8×8×8 k-mesh for the density of states, spin-polarised): 2.1 min on 16 vCPUs (Intel Xeon)."]}}